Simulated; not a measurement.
{"material": "R-3c Ga₂O₃(0001) on R-3c InF₃(0001)", "family": "junctions of semiconductors and insulators", "design": {"substrate": "InF3", "film": "Ga2O3 R-3c", "fit": 1}, "method": "One abrupt interface between two stoichiometric slabs in vacuum, at 0 K, with the film strained to the substrate. Indices are on the axes of each space group's standard setting. Each crystal was relaxed beforehand in r²SCAN+rVV10 in VASP. The learned potential PET-MAD ranked its faces and endings, and with D3 chose the arrangement, and but for magnetic metals and some other magnets set the film's thinning and inner displacements and each slab's far face, which DFT holds as they are. r²SCAN+rVV10 in our DFT code (PAW, 480 eV, dipole correction) relaxed up to 6 Å on each side of the interface, and the same atoms of each slab alone, for up to three pairs of endings. The values are those of the pair with the highest work of separation less the cost of its two cuts, which is the potential's less what the bare slabs gain in DFT. Band edges are those of the unstrained bulk crystals in HSE06, plus any spin–orbit shift from r²SCAN in VASP, lined up by the atoms' potentials in each slab's middle, and followed to the interface along any field there.", "check_against_measurements": {"summary": "The valence offsets were compared with published measurements on 103 pairs, whatever face was measured, and the conduction offsets on 40, many of them derived from measured gaps. They were 0.91 and 0.93 eV off (root mean square). Half of the valence offsets were within 0.38 eV, but 19 missed by over 1 eV, and the worst by 3.9 eV. Sorted afterwards, those with a face that is said to be made neutral by a partly filled plane, or with a warning of a field, did no better than predicting no change, and those with a gap of over 6 eV were about 1.2 eV off. The work and the dipole are unchecked. About a fifth of the library was added after this comparison: most of its magnets, ordered alloys and semimetals, every crystal of over 24 atoms, and those with Pr, Nd or a noble gas.", "properties": {"valence offset": {"bar": "missed, with a mean error in a change of 0.92 eV, against a bar of 0.35 and 1.76 for predicting no change", "least_change_taken_as_resolved": "0.95 eV"}, "conduction offset": {"bar": "missed, with a mean error in a change of 0.70 eV, against a bar of 0.35 and 1.42 for predicting no change", "least_change_taken_as_resolved": "0.95 eV"}}}, "known_limit": "Our DFT code often warns that a k-mesh, which is shifted off Γ, lacks the crystal's symmetry. For 107 bulk crystals with that warning, the HSE06 gaps were within 0.1 eV of VASP's. Its effect on the slabs is untested.", "warnings": ["Nothing tests how far the two crystals would react in time, or whether this interface could be grown. Other faces, endings or oxygen contents can give very different values."], "caution": "Some of these results are doubtful; see the notes after them.", "substrate": {"formula": "InF3", "space_group": "R-3c", "lattice_lengths_A": [5.083, 5.083, 14.821], "face": "(0001)", "cells_in_the_ending": 2, "outer_planes_before_relaxing": "In, F₆ at 1.2 Å, In₂ at 2.5 Å", "on_the_relaxed_bare_face": "each element's outermost atom lies at a depth of 0.0 Å for F and 0.8 Å for In", "hse06_gap_eV": 6.44, "r2scan_rvv10_gap_without_spin_orbit_coupling_eV": 5.04, "spin_orbit_coupling_included": true, "bare_ionisation_energy_eV": 11.15, "bare_electron_affinity_eV": 4.71}, "film": {"formula": "Ga2O3", "space_group": "R-3c", "lattice_lengths_A": [4.985, 4.985, 13.421], "face": "(0001)", "cells_in_the_ending": 1, "outer_planes_before_relaxing": "Ga, O₃ at 0.8 Å, Ga at 1.6 Å, Ga at 2.2 Å", "on_the_relaxed_bare_face": "each element's outermost atom lies at a depth of 0.0 Å for Ga and 0.0 Å for O", "note": "The lattice lengths are the unstrained crystal's, and the bare levels the strained film's.", "hse06_gap_eV": 4.63, "r2scan_rvv10_gap_without_spin_orbit_coupling_eV": 3.53, "spin_orbit_coupling_included": true, "bare_ionisation_energy_eV": 8.14, "bare_electron_affinity_eV": 3.51}, "fit": "2 cells of Ga₂O₃(0001) on 2 of InF₃(0001), with [1-210] along [11-20], in 44.7 Å² and 144 atoms; the film is strained by +1.9% and +1.9% in the plane and −1.2% along its normal", "values": {"valence_offset_eV": 2.76, "conduction_offset_eV": 0.96, "work_of_separation_J_per_m2": 1.28, "shortest_distance_across_A": 1.93, "interface_dipole_eV": -0.25, "alignment": "staggered (type II), with the lower conduction edge in InF₃ and the higher valence edge in Ga₂O₃"}, "standard_errors": {}, "definitions": {"valence_offset_eV": "The film's valence edge less the substrate's.", "conduction_offset_eV": "The film's conduction edge less the substrate's.", "work_of_separation_J_per_m2": "The energy to part the interface into two relaxed slabs, with the film still strained.", "shortest_distance_across_A": "The shortest distance between an atom of the substrate and one of the film.", "interface_dipole_eV": "How far joining raises the film's levels against the substrate's, from where a common vacuum level puts them."}, "search": ["the learned potential PET-MAD, with D3's dispersion, relaxed 32 placings, and has a work of separation of 1.30 J/m² for this one", "InF₃(0001) is made neutral by a partly filled outer plane, and ends, before relaxing and in 2 cells of its face, in In, F₆ at 1.2 Å, In₂ at 2.5 Å", "Ga₂O₃ ends, before relaxing and in one cell of its face, in Ga, O₃ at 0.8 Å, Ga at 1.6 Å, Ga at 2.2 Å"], "other_endings": [], "bonding": "shortest distance across 1.93 Å (Ga–F, the film's atom first); contacts within 1.17 times their covalent radii and 0.7 Å of both atoms' shortest: Ga–F 6.7 per nm² at 1.93–2.03 Å, O–In 6.7 per nm² at 2.10–2.15 Å", "structure": {"cell_A": [[-2.541, 4.402, 0.0], [-7.624, -4.402, 0.0], [0.0, 0.0, 50.4]], "symbols": "In F F F F F F In In F F F F F F In In F F F F F F In In F F F F F F In In F F F F F F In In F F F F F F In In F F F F F F In In F F F F F F In Ga O O O Ga Ga O O O Ga Ga O O O Ga Ga O O O Ga Ga O O O Ga Ga O O O Ga Ga O O O Ga Ga O O O Ga Ga O O O Ga Ga O O O Ga Ga O O O Ga Ga O O O Ga Ga O O O Ga Ga O O O Ga Ga O O O Ga Ga O O O Ga", "substrate_atoms": 64, "positions_from_the_learned_potential_A": [[-4.9, -2.67, 8.64], [-5.33, 1.79, 7.87], [-2.08, 1.09, 7.73], [-4.35, -0.77, 8.05], [-6.88, -2.54, 7.89], [-7.57, -0.06, 7.63], [-2.8, 3.58, 7.74], [-2.24, -0.78, 8.58], [-8.66, -1.65, 8.48], [-3.27, -0.03, 10.28], [-6.12, 1.4, 10.25], [-3.45, 3.02, 10.13], [-8.6, -0.09, 9.98], [-0.88, 1.47, 10.14], [-5.87, -1.54, 10.17], [-5.06, -0.01, 11.35], [-0.01, 0.02, 11.4], [-1.67, 0.04, 12.6], [-1.74, 2.93, 12.6], [-4.21, 1.43, 12.6], [-6.76, 0.04, 12.6], [-4.28, -1.47, 12.6], [-6.76, -2.97, 12.6], [-2.54, 1.47, 13.84], [-7.62, 1.47, 13.84], [-3.41, 2.9, 15.07], [-3.35, 0.0, 15.07], [-8.49, -2.9, 15.07], [-5.95, -1.5, 15.07], [-8.43, 0.0, 15.07], [-5.95, 1.5, 15.07], [-5.08, 2.93, 16.31], [-7.62, -1.47, 16.31], [-9.3, -1.43, 17.54], [-6.82, -2.93, 17.54], [-1.67, -0.04, 17.54], [-4.21, -1.43, 17.54], [-4.28, 1.47, 17.54], [-6.76, -0.04, 17.54], [-10.17, 0.0, 18.78], [-5.08, 0.0, 18.78], [-0.87, 1.43, 20.01], [-3.35, 2.93, 20.01], [-8.49, 0.04, 20.01], [-5.95, 1.43, 20.01], [-5.89, -1.47, 20.01], [-3.41, 0.04, 20.01], [-2.53, 1.46, 21.19], [-5.09, -2.92, 21.25], [-6.79, -2.81, 22.5], [-6.96, -0.03, 22.53], [-1.84, 2.91, 22.53], [-4.2, 1.4, 22.43], [-1.63, 0.05, 22.46], [-4.11, -1.52, 22.46], [-7.81, -1.48, 23.75], [-4.9, 2.93, 23.6], [-8.2, 0.15, 25.06], [-1.09, 1.57, 25.03], [-6.0, -1.66, 24.87], [-3.28, -0.01, 24.78], [-5.98, 1.48, 24.7], [-3.43, 2.6, 25.02], [-5.09, -0.02, 25.81], [-5.21, -2.9, 42.77], [-6.16, -1.38, 42.68], [-8.59, -0.07, 42.68], [-5.97, 1.57, 42.68], [-5.21, 0.04, 41.83], [-7.75, -1.43, 41.46], [-6.78, 0.03, 40.48], [-4.43, -1.32, 40.48], [-4.43, 1.4, 40.48], [-5.21, -2.9, 39.64], [-5.21, 0.04, 39.06], [-6.21, 1.5, 38.25], [-5.98, -1.56, 38.25], [-8.52, 0.17, 38.26], [-7.75, -1.43, 37.46], [-5.21, -2.9, 36.85], [-4.21, -1.43, 36.04], [-6.98, -2.77, 36.05], [-6.98, -0.1, 36.04], [-5.21, 0.04, 35.25], [-7.75, -1.43, 34.64], [-3.67, 0.04, 33.84], [-5.98, 1.37, 33.83], [-5.98, -1.3, 33.84], [-5.21, -2.9, 33.04], [-5.21, 0.04, 32.43], [-6.75, -2.89, 31.66], [-6.98, 0.16, 31.65], [-4.43, -1.57, 31.65], [-7.78, -1.44, 30.86], [-5.23, -2.92, 30.24], [-6.16, -1.42, 29.46], [-8.5, -0.11, 29.45], [-5.99, 1.65, 29.42], [-5.22, 0.07, 28.76], [-7.73, -1.46, 28.13], [-6.7, -0.01, 27.26], [-4.37, -1.56, 27.05], [-4.31, 1.35, 27.21], [-7.89, 1.28, 26.59], [-2.67, 1.5, 42.77], [-3.62, 3.02, 42.68], [-3.51, -0.07, 42.68], [-8.51, -2.84, 42.68], [-0.13, 0.04, 41.83], [-2.67, -1.43, 41.46], [-1.7, 0.03, 40.48], [-1.89, 3.08, 40.48], [-6.97, -3.01, 40.48], [-2.67, 1.5, 39.64], [-0.13, 0.04, 39.06], [-1.13, 1.5, 38.25], [-3.44, 2.84, 38.25], [-3.44, 0.17, 38.26], [-2.67, -1.43, 37.46], [-2.67, 1.5, 36.85], [-9.29, -1.43, 36.04], [-4.44, 1.63, 36.05], [-1.9, -0.1, 36.04], [-0.13, 0.04, 35.25], [-2.67, -1.43, 34.64], [-8.76, 0.04, 33.84], [-0.9, 1.37, 33.83], [-3.44, 3.1, 33.84], [-2.67, 1.5, 33.04], [-0.13, 0.04, 32.43], [-4.21, 1.5, 31.63], [-1.9, 0.17, 31.64], [-1.91, 2.83, 31.65], [-2.66, -1.43, 30.83], [-2.65, 1.51, 30.18], [-3.68, 2.96, 29.4], [-3.46, -0.12, 29.44], [-8.5, -2.81, 29.47], [-0.16, 0.0, 28.38], [-2.65, -1.46, 27.97], [-1.78, 0.02, 27.23], [-9.4, -1.32, 27.29], [-6.98, -2.98, 27.31], [-2.45, 1.6, 26.47]], "relaxed_positions_A": [[-4.9, -2.67, 8.64], [-5.33, 1.79, 7.87], [-2.08, 1.09, 7.73], [-4.35, -0.77, 8.05], [-6.88, -2.54, 7.89], [-7.57, -0.06, 7.63], [-2.8, 3.58, 7.74], [-2.24, -0.78, 8.58], [-8.66, -1.65, 8.48], [-3.27, -0.03, 10.28], [-6.12, 1.4, 10.25], [-3.45, 3.02, 10.13], [-8.6, -0.09, 9.98], [-0.88, 1.47, 10.14], [-5.87, -1.54, 10.17], [-5.06, -0.01, 11.35], [-0.01, 0.02, 11.4], [-1.67, 0.04, 12.6], [-1.74, 2.93, 12.6], [-4.21, 1.43, 12.6], [-6.76, 0.04, 12.6], [-4.28, -1.47, 12.6], [-6.76, -2.97, 12.6], [-2.54, 1.47, 13.84], [-7.62, 1.47, 13.84], [-3.41, 2.9, 15.07], [-3.35, 0.0, 15.07], [-8.49, -2.9, 15.07], [-5.95, -1.5, 15.07], [-8.43, 0.0, 15.07], [-5.95, 1.5, 15.07], [-5.08, 2.93, 16.31], [-7.62, -1.47, 16.31], [-9.3, -1.43, 17.54], [-6.82, -2.93, 17.54], [-1.67, -0.04, 17.54], [-4.21, -1.43, 17.54], [-4.28, 1.47, 17.54], [-6.76, -0.04, 17.54], [-10.17, 0.0, 18.78], [-5.08, 0.0, 18.78], [-0.87, 1.43, 20.01], [-3.35, 2.93, 20.01], [-8.49, 0.04, 20.01], [-5.95, 1.43, 20.01], [-5.89, -1.47, 20.01], [-3.41, 0.04, 20.01], [-2.53, 1.46, 21.21], [-5.1, -2.92, 21.27], [-6.81, -2.8, 22.48], [-6.97, -0.05, 22.51], [-1.82, 2.91, 22.52], [-4.21, 1.41, 22.41], [-1.63, 0.03, 22.44], [-4.09, -1.52, 22.44], [-7.81, -1.48, 23.78], [-4.89, 2.93, 23.63], [-8.19, 0.17, 25.05], [-1.11, 1.56, 25.0], [-5.99, -1.64, 24.83], [-3.3, 0.0, 24.74], [-5.96, 1.46, 24.67], [-3.38, 2.61, 24.99], [-5.09, -0.03, 25.82], [-5.21, -2.91, 42.76], [-6.16, -1.39, 42.67], [-8.59, -0.08, 42.67], [-5.97, 1.56, 42.67], [-5.21, 0.03, 41.82], [-7.75, -1.44, 41.45], [-6.78, 0.03, 40.47], [-4.43, -1.33, 40.47], [-4.43, 1.39, 40.47], [-5.21, -2.91, 39.63], [-5.21, 0.03, 39.05], [-6.21, 1.5, 38.24], [-5.98, -1.57, 38.24], [-8.52, 0.16, 38.25], [-7.75, -1.44, 37.45], [-5.21, -2.91, 36.84], [-4.21, -1.44, 36.03], [-6.98, -2.78, 36.04], [-6.98, -0.1, 36.03], [-5.21, 0.03, 35.24], [-7.75, -1.44, 34.63], [-3.67, 0.03, 33.83], [-5.98, 1.36, 33.83], [-5.98, -1.31, 33.83], [-5.21, -2.91, 33.03], [-5.21, 0.03, 32.42], [-6.75, -2.9, 31.64], [-6.98, 0.15, 31.63], [-4.43, -1.58, 31.62], [-7.78, -1.45, 30.86], [-5.23, -2.93, 30.24], [-6.16, -1.43, 29.45], [-8.5, -0.11, 29.43], [-5.99, 1.65, 29.41], [-5.22, 0.07, 28.78], [-7.73, -1.48, 28.13], [-6.69, -0.03, 27.26], [-4.34, -1.58, 27.03], [-4.29, 1.35, 27.19], [-7.88, 1.27, 26.6], [-2.67, 1.49, 42.76], [-3.62, 3.01, 42.67], [-3.51, -0.08, 42.67], [-8.51, -2.84, 42.67], [-0.13, 0.03, 41.82], [-2.67, -1.44, 41.45], [-1.7, 0.03, 40.47], [-1.88, 3.07, 40.47], [-6.97, -3.02, 40.47], [-2.67, 1.49, 39.63], [-0.13, 0.03, 39.05], [-1.13, 1.5, 38.24], [-3.44, 2.83, 38.24], [-3.44, 0.16, 38.25], [-2.67, -1.44, 37.45], [-2.67, 1.49, 36.84], [-9.29, -1.44, 36.03], [-4.44, 1.63, 36.04], [-1.9, -0.1, 36.03], [-0.13, 0.03, 35.24], [-2.67, -1.44, 34.63], [-8.75, 0.03, 33.83], [-0.9, 1.36, 33.83], [-3.44, 3.09, 33.83], [-2.67, 1.49, 33.03], [-0.13, 0.03, 32.42], [-4.21, 1.49, 31.6], [-1.9, 0.16, 31.62], [-1.92, 2.83, 31.63], [-2.66, -1.43, 30.83], [-2.65, 1.5, 30.18], [-3.67, 2.95, 29.38], [-3.46, -0.13, 29.41], [-8.49, -2.82, 29.45], [-0.15, -0.0, 28.38], [-2.64, -1.47, 27.97], [-1.77, 0.01, 27.22], [-9.39, -1.32, 27.26], [-6.98, -2.98, 27.29], [-2.45, 1.59, 26.48]], "largest_force_eV_per_A": 0.094}, "notes_on_the_results": {"warnings": ["InF₃'s bare levels, and so the dipole, are those of its partly filled plane, and may be far from a real surface's. So may the line-up, where the crystals hardly bond.", "Alone, the slab of InF₃ has rearranged, moving an atom of In by 2.2 Å. Its bare levels are that slab's, and the work is measured against it.", "The calculated cell of InF₃ differs in shape from its measured one by over 5%, so the fit and the strains may not be the real crystal's."]}, "run_times": ["structure search with the learned potential PET-MAD and D3 (144 atoms): 441 s on 16 vCPUs (AMD EPYC).", "r²SCAN+rVV10 potentials and edges of a bulk crystal in our DFT code, 2 runs (8 to 10 atoms): 5 to 10 s each on 16 vCPUs (AMD EPYC).", "HSE06 band edges of a bulk crystal in our DFT code, 2 runs (8 to 10 atoms): 7 to 8 s each on 16 vCPUs (AMD EPYC, Intel Xeon).", "r²SCAN+rVV10 relaxation of a slab in our DFT code, 3 runs (64 to 144 atoms): 52 to 798 s each on 16 vCPUs (Intel Xeon).", "r²SCAN+rVV10 single point of a slab in our DFT code, 3 runs (64 to 144 atoms): 59 to 172 s each on 16 vCPUs (Intel Xeon)."]}